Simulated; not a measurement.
{"material": "AlP₀.₅Sb₀.₅/Hg₀.₃₇₅Mg₀.₆₂₅Se on InP(110)", "family": "junctions between semiconductors of different families", "design": {"substrate": "InP", "face": "110", "first": "AlP0.5Sb0.5", "second": "Hg0.375Mg0.625Se"}, "junction": "AlP₀.₅Sb₀.₅/Hg₀.₃₇₅Mg₀.₆₂₅Se on InP(110)", "substrate": "InP", "face": "110", "method": "VASP. Each layer is strained to the substrate's lattice and relaxed in r²SCAN+rVV10. Its band edges are HSE06's, plus the shift that spin–orbit coupling gives the valence edge in r²SCAN. A superlattice of the two, relaxed in r²SCAN, lines them up. An alloy's conduction edge is the centre of its lowest unfolded valley. Its valence edge comes from the centre of its cell's three top levels, split again by the standard three-band formula, with its parents' calculated splitting under this strain and the cell's own strength of spin–orbit coupling.", "check_against_measurements": {"summary": "Against 14 measured junctions between families, the barrier for holes missed by 0.38 eV on average and by up to 0.75. Ten have germanium or its tin alloy as one side, six of them from one laboratory, and all ten steps came out too large in size. Only two join a III–V to a II–VI, and both came out about 0.2 eV too small. The other two, with silicon and copper chloride, came out 0.6 eV too small, and silicon-rich layers were left out of these rules after that was seen. Ten were measured on (001), where the offset depends on the interface's make-up, and all were calculated on (110). Barriers for electrons missed by 0.34 on average, their changes were no better than predicting none, and the gaps weren't scored.", "properties": {"barrier for holes": {"bar": "missed, with values 0.38 eV off on average against a bar of 0.34, though its error in a change is 0.17 where predicting no change has 0.49", "least_change_taken_as_resolved": "0.65 eV"}}, "failed": {"barrier for electrons": "an error in a change of 0.34 eV, against a bar of 0.17 and 0.33 for predicting no change"}}, "limits": "The atoms are at rest and the interfaces abrupt. Each layer is taken as coherent and uniform, whether or not it could be grown so. This method's gaps are mostly too small, by up to about 0.3 eV in cubic III–V compounds, 0.5 in cubic II–VI ones and 0.9 in ZnO, so it can close a narrow gap that is really open. Real interfaces between families mix and dope each other, which is left out. Against the centre of the top levels in cells of 256 atoms, in r²SCAN without spin–orbit coupling, an alloy's valence edge was mostly within 0.04 eV, but up to 0.12 too low in alloys of very unlike anions, whose highest, partly localised level lay up to 0.18 above it. The small cell also mixes the valleys, so the conduction edge can lie 0.3 eV above the cell's lowest level, and is then uncertain by about 0.1.", "definition": "A barrier is the step in energy that a carrier meets in passing from the first layer into the second, as the mean of the superlattice's two interfaces. For electrons it is the second layer's conduction edge less the first's, and for holes the first layer's valence edge less the second's.", "barriers_eV": {"HSE06": {"electrons": -0.718, "holes": 0.93}, "HSE06 with spin–orbit coupling": {"electrons": -0.718, "holes": 0.949}}, "alignment_as_calculated": "of type II, with electrons in the second layer and holes in the first, whose edges lie 0.73 eV apart", "first_layer": {"material": "AlP0.5Sb0.5", "cell": "one special quasirandom structure of 32 atoms", "unstrained_a_by_Vegards_law_A": 5.814, "mean_strain_in_plane_percent": 1.22, "strain_along_growth_axis_percent": -0.88, "mean_tensile_stress_in_plane_GPa": 2.2, "mean_bond_lengths_A": {"Al–P": 2.422, "Al–Sb": 2.652}, "band_gap_eV": {"HSE06": 1.544, "HSE06 with spin–orbit coupling": 1.453}, "HSE06_valleys_above_conduction_edge_eV": {"X": [0.07, 0.07, 0.0], "Δ": [0.17, 0.17, 0.1], "L": [0.55, 0.56, 0.74, 0.74], "Γ": [0.82]}, "splitting_of_top_two_valence_bands_from_its_parents_under_this_strain_eV": 0.105, "small_cells_own_highest_level_above_the_valence_edge_eV": 0.144, "structure_before_relaxing": {"cell_A": [[8.323, 0.0, 0.0], [0.0, 11.77, 0.0], [0.0, 0.0, 8.163]], "symbols": ["Al", "P", "Al", "P", "Al", "P", "Al", "P", "Al", "Sb", "Al", "P", "Al", "P", "Al", "Sb", "Al", "Sb", "Al", "P", "Al", "P", "Al", "Sb", "Al", "Sb", "Al", "Sb", "Al", "Sb", "Al", "Sb"], "positions_A": [[0.0, 0.0, 1.02], [0.0, 1.471, 3.061], [2.081, 2.942, 3.061], [2.081, 4.414, 1.02], [0.0, 0.0, 5.102], [0.0, 1.471, 7.142], [2.081, 2.942, 7.142], [2.081, 4.414, 5.102], [0.0, 5.885, 1.02], [0.0, 7.356, 3.061], [2.081, 8.828, 3.061], [2.081, 10.299, 1.02], [0.0, 5.885, 5.102], [0.0, 7.356, 7.142], [2.081, 8.828, 7.142], [2.081, 10.299, 5.102], [4.161, 0.0, 1.02], [4.161, 1.471, 3.061], [6.242, 2.942, 3.061], [6.242, 4.414, 1.02], [4.161, 0.0, 5.102], [4.161, 1.471, 7.142], [6.242, 2.942, 7.142], [6.242, 4.414, 5.102], [4.161, 5.885, 1.02], [4.161, 7.356, 3.061], [6.242, 8.828, 3.061], [6.242, 10.299, 1.02], [4.161, 5.885, 5.102], [4.161, 7.356, 7.142], [6.242, 8.828, 7.142], [6.242, 10.299, 5.102]]}, "structure_after_relaxing": {"cell_A": [[8.323, 0.0, 0.0], [0.0, 11.77, 0.0], [0.0, 0.0, 8.15]], "symbols": ["Al", "P", "Al", "P", "Al", "P", "Al", "P", "Al", "Sb", "Al", "P", "Al", "P", "Al", "Sb", "Al", "Sb", "Al", "P", "Al", "P", "Al", "Sb", "Al", "Sb", "Al", "Sb", "Al", "Sb", "Al", "Sb"], "positions_A": [[0.14, 0.158, 1.001], [0.061, 1.565, 2.998], [1.935, 3.067, 3.046], [2.037, 4.336, 0.978], [0.016, 0.315, 5.093], [0.04, 1.565, 7.175], [2.058, 2.935, 7.154], [2.009, 4.32, 5.145], [0.017, 5.711, 0.881], [0.052, 7.291, 3.022], [2.07, 8.996, 2.867], [2.015, 10.404, 0.942], [0.166, 5.863, 5.26], [0.075, 7.264, 7.197], [1.923, 8.819, 7.285], [2.036, 10.383, 5.132], [3.992, 0.006, 0.857], [4.132, 1.549, 3.022], [6.417, 2.934, 2.885], [6.3, 4.334, 0.958], [4.16, 0.164, 5.29], [4.11, 1.577, 7.204], [6.251, 2.804, 7.273], [6.276, 4.358, 5.122], [4.163, 5.555, 1.002], [4.091, 7.28, 3.0], [6.231, 8.816, 3.066], [6.276, 10.382, 0.967], [3.961, 5.702, 5.097], [4.124, 7.293, 7.175], [6.434, 8.643, 7.142], [6.301, 10.391, 5.162]]}}, "second_layer": {"material": "Hg0.375Mg0.625Se", "cell": "one special quasirandom structure of 32 atoms", "unstrained_a_by_Vegards_law_A": 6.02, "mean_strain_in_plane_percent": -2.24, "strain_along_growth_axis_percent": 2.26, "mean_tensile_stress_in_plane_GPa": -1.5, "mean_bond_lengths_A": {"Hg–Se": 2.653, "Mg–Se": 2.553}, "band_gap_eV": {"HSE06": 1.756, "HSE06 with spin–orbit coupling": 1.684}, "HSE06_valleys_above_conduction_edge_eV": {"Γ": [0.0], "L": [1.6, 1.6, 1.34, 1.37], "X": [2.01, 2.01, 1.88], "Δ": [2.14, 2.14, 1.99]}, "splitting_of_top_two_valence_bands_from_its_parents_under_this_strain_eV": 0.103, "small_cells_own_highest_level_above_the_valence_edge_eV": 0.004, "structure_before_relaxing": {"cell_A": [[8.323, 0.0, 0.0], [0.0, 11.77, 0.0], [0.0, 0.0, 8.63]], "symbols": ["Hg", "Se", "Hg", "Se", "Mg", "Se", "Hg", "Se", "Hg", "Se", "Mg", "Se", "Hg", "Se", "Mg", "Se", "Mg", "Se", "Mg", "Se", "Mg", "Se", "Mg", "Se", "Hg", "Se", "Mg", "Se", "Mg", "Se", "Mg", "Se"], "positions_A": [[0.0, 0.0, 1.079], [0.0, 1.471, 3.236], [2.081, 2.942, 3.236], [2.081, 4.414, 1.079], [0.0, 0.0, 5.394], [0.0, 1.471, 7.551], [2.081, 2.942, 7.551], [2.081, 4.414, 5.394], [0.0, 5.885, 1.079], [0.0, 7.356, 3.236], [2.081, 8.828, 3.236], [2.081, 10.299, 1.079], [0.0, 5.885, 5.394], [0.0, 7.356, 7.551], [2.081, 8.828, 7.551], [2.081, 10.299, 5.394], [4.161, 0.0, 1.079], [4.161, 1.471, 3.236], [6.242, 2.942, 3.236], [6.242, 4.414, 1.079], [4.161, 0.0, 5.394], [4.161, 1.471, 7.551], [6.242, 2.942, 7.551], [6.242, 4.414, 5.394], [4.161, 5.885, 1.079], [4.161, 7.356, 3.236], [6.242, 8.828, 3.236], [6.242, 10.299, 1.079], [4.161, 5.885, 5.394], [4.161, 7.356, 7.551], [6.242, 8.828, 7.551], [6.242, 10.299, 5.394]]}, "structure_after_relaxing": {"cell_A": [[8.323, 0.0, 0.0], [0.0, 11.77, 0.0], [0.0, 0.0, 8.706]], "symbols": ["Hg", "Se", "Hg", "Se", "Mg", "Se", "Hg", "Se", "Hg", "Se", "Mg", "Se", "Hg", "Se", "Mg", "Se", "Mg", "Se", "Mg", "Se", "Mg", "Se", "Mg", "Se", "Hg", "Se", "Mg", "Se", "Mg", "Se", "Mg", "Se"], "positions_A": [[-0.021, -0.024, 1.086], [-0.054, 1.414, 3.327], [2.123, 2.926, 3.273], [2.094, 4.395, 1.08], [-0.001, -0.025, 5.441], [-0.052, 1.413, 7.553], [2.125, 2.924, 7.591], [2.139, 4.457, 5.434], [-0.031, 5.965, 1.081], [-0.023, 7.47, 3.26], [2.086, 8.883, 3.291], [2.16, 10.22, 1.099], [-0.041, 5.958, 5.439], [-0.028, 7.476, 7.616], [2.082, 8.89, 7.615], [2.083, 10.282, 5.449], [4.16, 0.03, 1.088], [4.259, 1.349, 3.274], [6.242, 2.951, 3.27], [6.238, 4.282, 1.087], [4.164, -0.019, 5.441], [4.261, 1.347, 7.607], [6.244, 2.95, 7.612], [6.184, 4.32, 5.441], [4.206, 6.005, 1.084], [4.151, 7.388, 3.351], [6.196, 8.888, 3.288], [6.136, 10.196, 1.096], [4.215, 5.918, 5.441], [4.145, 7.391, 7.529], [6.188, 8.893, 7.611], [6.241, 10.268, 5.446]]}}, "superlattice_before_relaxing": {"cell_A": [[8.323, 0.0, 0.0], [0.0, 11.77, 0.0], [0.0, 0.0, 33.712]], "symbols": ["Al", "P", "Al", "P", "Al", "P", "Al", "P", "Al", "Sb", "Al", "P", "Al", "P", "Al", "Sb", "Al", "Sb", "Al", "P", "Al", "P", "Al", "Sb", "Al", "Sb", "Al", "Sb", "Al", "Sb", "Al", "Sb", "Al", "P", "Al", "P", "Al", "P", "Al", "P", "Al", "Sb", "Al", "P", "Al", "P", "Al", "Sb", "Al", "Sb", "Al", "P", "Al", "P", "Al", "Sb", "Al", "Sb", "Al", "Sb", "Al", "Sb", "Al", "Sb", "Hg", "Se", "Hg", "Se", "Mg", "Se", "Hg", "Se", "Hg", "Se", "Mg", "Se", "Hg", "Se", "Mg", "Se", "Mg", "Se", "Mg", "Se", "Mg", "Se", "Mg", "Se", "Hg", "Se", "Mg", "Se", "Mg", "Se", "Mg", "Se", "Hg", "Se", "Hg", "Se", "Mg", "Se", "Hg", "Se", "Hg", "Se", "Mg", "Se", "Hg", "Se", "Mg", "Se", "Mg", "Se", "Mg", "Se", "Mg", "Se", "Mg", "Se", "Hg", "Se", "Mg", "Se", "Mg", "Se", "Mg", "Se"], "positions_A": [[0.14, 0.158, 1.001], [0.061, 1.565, 2.998], [1.935, 3.067, 3.046], [2.037, 4.336, 0.978], [0.016, 0.315, 5.093], [0.04, 1.565, 7.175], [2.058, 2.935, 7.154], [2.009, 4.32, 5.145], [0.017, 5.711, 0.881], [0.052, 7.291, 3.022], [2.07, 8.996, 2.867], [2.015, 10.404, 0.942], [0.166, 5.863, 5.26], [0.075, 7.264, 7.197], [1.923, 8.819, 7.285], [2.036, 10.383, 5.132], [3.992, 0.006, 0.857], [4.132, 1.549, 3.022], [6.417, 2.934, 2.885], [6.3, 4.334, 0.958], [4.16, 0.164, 5.29], [4.11, 1.577, 7.204], [6.251, 2.804, 7.273], [6.276, 4.358, 5.122], [4.163, 5.555, 1.002], [4.091, 7.28, 3.0], [6.231, 8.816, 3.066], [6.276, 10.382, 0.967], [3.961, 5.702, 5.097], [4.124, 7.293, 7.175], [6.434, 8.643, 7.142], [6.301, 10.391, 5.162], [0.14, 0.158, 9.15], [0.061, 1.565, 11.148], [1.935, 3.067, 11.196], [2.037, 4.336, 9.128], [0.016, 0.315, 13.243], [0.04, 1.565, 15.325], [2.058, 2.935, 15.304], [2.009, 4.32, 13.294], [0.017, 5.711, 9.031], [0.052, 7.291, 11.171], [2.07, 8.996, 11.017], [2.015, 10.404, 9.092], [0.166, 5.863, 13.41], [0.075, 7.264, 15.347], [1.923, 8.819, 15.435], [2.036, 10.383, 13.282], [3.992, 0.006, 9.007], [4.132, 1.549, 11.172], [6.417, 2.934, 11.035], [6.3, 4.334, 9.108], [4.16, 0.164, 13.439], [4.11, 1.577, 15.353], [6.251, 2.804, 15.423], [6.276, 4.358, 13.272], [4.163, 5.555, 9.152], [4.091, 7.28, 11.149], [6.231, 8.816, 11.215], [6.276, 10.382, 9.117], [3.961, 5.702, 13.247], [4.124, 7.293, 15.325], [6.434, 8.643, 15.292], [6.301, 10.391, 13.312], [8.302, 11.746, 17.386], [8.269, 1.414, 19.627], [2.123, 2.926, 19.573], [2.094, 4.395, 17.379], [8.321, 11.745, 21.74], [8.27, 1.413, 23.853], [2.125, 2.924, 23.89], [2.139, 4.457, 21.734], [8.292, 5.965, 17.381], [8.3, 7.47, 19.56], [2.086, 8.883, 19.591], [2.16, 10.22, 17.399], [8.282, 5.958, 21.739], [8.295, 7.476, 23.916], [2.082, 8.89, 23.915], [2.083, 10.282, 21.748], [4.16, 0.03, 17.388], [4.259, 1.349, 19.574], [6.242, 2.951, 19.57], [6.238, 4.282, 17.387], [4.164, 11.751, 21.74], [4.261, 1.347, 23.907], [6.244, 2.95, 23.911], [6.184, 4.32, 21.741], [4.206, 6.005, 17.384], [4.151, 7.388, 19.651], [6.196, 8.888, 19.587], [6.136, 10.196, 17.395], [4.215, 5.918, 21.74], [4.145, 7.391, 23.828], [6.188, 8.893, 23.911], [6.241, 10.268, 21.746], [8.302, 11.746, 26.092], [8.269, 1.414, 28.333], [2.123, 2.926, 28.279], [2.094, 4.395, 26.086], [8.321, 11.745, 30.447], [8.27, 1.413, 32.559], [2.125, 2.924, 32.597], [2.139, 4.457, 30.44], [8.292, 5.965, 26.087], [8.3, 7.47, 28.266], [2.086, 8.883, 28.297], [2.16, 10.22, 26.105], [8.282, 5.958, 30.445], [8.295, 7.476, 32.622], [2.082, 8.89, 32.621], [2.083, 10.282, 30.455], [4.16, 0.03, 26.094], [4.259, 1.349, 28.28], [6.242, 2.951, 28.276], [6.238, 4.282, 26.093], [4.164, 11.751, 30.447], [4.261, 1.347, 32.613], [6.244, 2.95, 32.618], [6.184, 4.32, 30.447], [4.206, 6.005, 26.09], [4.151, 7.388, 28.357], [6.196, 8.888, 28.294], [6.136, 10.196, 26.102], [4.215, 5.918, 30.447], [4.145, 7.391, 32.535], [6.188, 8.893, 32.617], [6.241, 10.268, 30.452]]}, "superlattice_after_relaxing": {"cell_A": [[8.323, 0.0, 0.0], [0.0, 11.77, 0.0], [0.0, 0.0, 33.712]], "symbols": ["Al", "P", "Al", "P", "Al", "P", "Al", "P", "Al", "Sb", "Al", "P", "Al", "P", "Al", "Sb", "Al", "Sb", "Al", "P", "Al", "P", "Al", "Sb", "Al", "Sb", "Al", "Sb", "Al", "Sb", "Al", "Sb", "Al", "P", "Al", "P", "Al", "P", "Al", "P", "Al", "Sb", "Al", "P", "Al", "P", "Al", "Sb", "Al", "Sb", "Al", "P", "Al", "P", "Al", "Sb", "Al", "Sb", "Al", "Sb", "Al", "Sb", "Al", "Sb", "Hg", "Se", "Hg", "Se", "Mg", "Se", "Hg", "Se", "Hg", "Se", "Mg", "Se", "Hg", "Se", "Mg", "Se", "Mg", "Se", "Mg", "Se", "Mg", "Se", "Mg", "Se", "Hg", "Se", "Mg", "Se", "Mg", "Se", "Mg", "Se", "Hg", "Se", "Hg", "Se", "Mg", "Se", "Hg", "Se", "Hg", "Se", "Mg", "Se", "Hg", "Se", "Mg", "Se", "Mg", "Se", "Mg", "Se", "Mg", "Se", "Mg", "Se", "Hg", "Se", "Mg", "Se", "Mg", "Se", "Mg", "Se"], "positions_A": [[0.128, 0.168, 1.09], [0.052, 1.729, 2.974], [1.945, 3.22, 3.1], [2.059, 4.632, 1.162], [0.013, 0.486, 5.073], [0.039, 1.729, 7.157], [2.063, 3.095, 7.167], [2.014, 4.48, 5.175], [-0.038, 5.818, 0.952], [0.052, 7.467, 3.031], [2.074, 9.16, 2.852], [2.039, 10.517, 0.928], [0.166, 6.02, 5.254], [0.073, 7.433, 7.185], [1.924, 8.985, 7.275], [2.032, 10.549, 5.122], [4.022, 0.038, 0.93], [4.137, 1.712, 2.991], [6.403, 3.11, 2.844], [6.275, 4.498, 0.916], [4.157, 0.329, 5.267], [4.112, 1.733, 7.193], [6.249, 2.968, 7.263], [6.281, 4.51, 5.104], [4.209, 5.773, 0.941], [4.104, 7.465, 2.95], [6.238, 8.989, 3.053], [6.273, 10.436, 0.892], [3.969, 5.855, 5.046], [4.126, 7.456, 7.129], [6.433, 8.815, 7.143], [6.3, 10.562, 5.158], [0.137, 0.314, 9.115], [0.06, 1.742, 11.085], [1.937, 3.243, 11.183], [2.038, 4.512, 9.125], [0.006, 0.471, 13.136], [0.002, 1.781, 15.13], [2.104, 3.004, 15.228], [2.006, 4.489, 13.296], [0.013, 5.881, 9.014], [0.053, 7.453, 11.158], [2.069, 9.161, 11.027], [2.017, 10.562, 9.094], [0.153, 6.033, 13.397], [0.038, 7.542, 15.245], [1.945, 8.938, 15.404], [2.038, 10.565, 13.291], [3.994, 0.167, 9.0], [4.128, 1.719, 11.159], [6.41, 3.106, 11.031], [6.296, 4.503, 9.1], [4.157, 0.347, 13.432], [4.121, 1.67, 15.374], [6.188, 2.906, 15.38], [6.275, 4.529, 13.286], [4.164, 5.732, 9.122], [4.087, 7.443, 11.139], [6.23, 8.969, 11.268], [6.273, 10.531, 9.15], [3.967, 5.848, 13.23], [4.151, 7.504, 15.251], [6.406, 8.89, 15.384], [6.29, 10.577, 13.362], [8.331, 11.998, 17.036], [8.239, 1.156, 19.611], [2.074, 2.658, 19.528], [2.054, 4.209, 17.326], [8.328, 11.55, 21.762], [8.259, 1.233, 23.872], [2.113, 2.755, 23.856], [2.133, 4.252, 21.676], [8.315, 5.967, 17.138], [8.319, 7.264, 19.521], [2.088, 8.702, 19.616], [2.071, 10.198, 17.457], [8.28, 5.773, 21.711], [8.318, 7.276, 23.914], [2.101, 8.702, 23.925], [2.095, 10.106, 21.771], [4.158, -0.035, 17.281], [4.263, 1.147, 19.565], [6.259, 2.737, 19.628], [6.304, 4.134, 17.467], [4.177, 11.579, 21.75], [4.255, 1.171, 23.919], [6.237, 2.776, 23.926], [6.167, 4.145, 21.763], [4.212, 5.899, 17.391], [4.17, 7.239, 19.733], [6.24, 8.713, 19.595], [6.256, 10.171, 17.425], [4.188, 5.738, 21.781], [4.155, 7.196, 23.877], [6.212, 8.688, 23.893], [6.246, 10.088, 21.754], [8.284, 11.578, 26.128], [8.247, 1.196, 28.413], [2.109, 2.69, 28.29], [2.088, 4.182, 26.104], [8.332, 11.577, 30.573], [8.329, 1.363, 32.669], [2.091, 3.104, 32.96], [2.142, 4.198, 30.479], [8.298, 5.776, 26.098], [8.309, 7.307, 28.279], [2.094, 8.727, 28.315], [2.144, 10.041, 26.116], [8.317, 5.7, 30.381], [8.367, 7.201, 32.667], [2.083, 8.815, 32.74], [2.087, 10.091, 30.504], [4.149, -0.165, 26.094], [4.263, 1.134, 28.293], [6.235, 2.753, 28.297], [6.24, 4.091, 26.122], [4.158, 11.588, 30.488], [4.157, 1.341, 32.583], [6.242, 2.878, 32.68], [6.155, 4.15, 30.441], [4.191, 5.806, 26.143], [4.158, 7.236, 28.392], [6.21, 8.732, 28.268], [6.129, 10.009, 26.074], [4.154, 5.719, 30.433], [4.116, 7.138, 32.612], [6.238, 8.633, 32.525], [6.243, 10.096, 30.43]]}, "run_times": ["r²SCAN+rVV10 relaxation of a strained layer in VASP, 2 runs (32 atoms): 1,909 to 3,723 s each on 16 vCPUs (AMD EPYC, Intel Xeon).", "r²SCAN and HSE06 levels of a strained layer in VASP, 2 runs (32 atoms): 896 to 1,591 s each on 16 vCPUs (AMD EPYC, Intel Xeon).", "r²SCAN levels of a strained layer, without and with spin–orbit coupling, in VASP, 2 runs (32 atoms): 449 to 584 s each on 16 vCPUs (AMD EPYC, Intel Xeon).", "r²SCAN relaxation of the superlattice in VASP (128 atoms): 4,275 s on 60 vCPUs (Intel Xeon)."]}